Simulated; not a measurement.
{"formula": "Ag3(O2)F2", "space_group": "C2/m", "property": "electric field gradients and quadrupole couplings", "method": {"name": "r²SCAN", "program": "dft", "known_error": "In our tests on 74 crystals, none a known magnet or with a U, 83 quadrupole couplings lay typically 10% from the measured ones, but small ones can be far off, and in four salts with nearly degenerate d orbitals Fe's Mössbauer splittings were mostly 1.6 to 3 times too large."}, "notes": ["The gradients are for atoms at rest. Vzz is the tensor's principal value of largest size. A coupling is the size of eQVzz/h, for the isotope's tabulated quadrupole moment Q (Stone, IAEA, INDC(NDS)-0833, 2021). A site's number counts its element's sites in the structure's order.", "The gradients are those of the magnetic state, whose order, uneven filling of the orbitals or slight distortion can give a site a gradient or an asymmetry that the structure's symmetry forbids. Where it makes a site's atoms differ, the largest is given. An NQR line leaves out the hyperfine field of that order, which would split it.", "The remaining notes are on the crystal's structure and ground state.", "r²SCAN can give a metal moments that are too large, or that the real one lacks, and can choose the wrong order."], "caution": "Some of these results are doubtful; see the notes after them.", "structure": {"cell": {"a": 7.188, "b": 3.668, "c": 7.206, "beta": 92.64}, "sites": [["Ag", "2a", 0, 0, 0], ["Ag", "4i", 0.3286, 0, 0.709], ["O", "4i", 0.0866, 0, 0.466], ["F", "4i", 0.3396, 0, 0.1485]], "relaxed_in": "r²SCAN", "starting_structure": "a calculated one from the Alexandria database"}, "values": {"sites": {"Ag1": {"Vzz_1e21_V_per_m2": 8.3, "asymmetry": 0.08}, "Ag2": {"Vzz_1e21_V_per_m2": -2.51, "asymmetry": 0.64}, "O": {"Vzz_1e21_V_per_m2": 23.3, "asymmetry": 0.1, "Vzz_axis": "towards a neighbouring O", "isotope": "17O", "quadrupole_coupling_size_MHz": 14.4, "highest_NQR_line_MHz": 4.31}, "F": {"Vzz_1e21_V_per_m2": -4.78, "asymmetry": 0.02}}}, "ground_state": {"method": "r²SCAN", "program": "dft", "energy_above_hull_meV_per_atom": 104, "magnetic_order": "ferromagnetic", "kind_of_order_is_decided_in_this_method": false}, "notes_on_the_results": {"notes": ["By Löwdin's projections, O's p orbital along the axis of Vzz holds 1.10 electrons, and the two across it 1.72 each on average. These counts move charge from anions to cations, so they compare only between sites with like neighbours, and to about 0.03 electron. In our tests such counts followed large changes of a gradient, but not always those of about 10%.", "At Ag1, Ag2 and F, a coarser mesh of k-points may change the gradient by up to a quarter, or by 0.04 × 10²¹ V/m² where it is small.", "The remaining notes are on the crystal's structure and ground state.", "The magnetic order is undecided, since the lowest states are too close to rank with confidence.", "The crystal's O₂ or O₃ groups have unpaired electrons, which r²SCAN spreads into a band. The superoxides of K, Rb and Cs are really insulators (Kováčik et al., 2012, arXiv:1206.1423), and this crystal may well be one too."]}, "run_times": {"this_property": ["r²SCAN single point with electric field gradients, 2 runs (7 atoms, spin-polarised): 45 s (2,160 k-points) and 92 s (4,320 k-points) on 16 vCPUs (AMD EPYC).", "r²SCAN single point (7 atoms, 1,080 k-points, spin-polarised): 29 s on 16 vCPUs (AMD EPYC).", "Together these used 44 vCPU-minutes."]}}